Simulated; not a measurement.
{"formula": "IrPtZnAl", "space_group": "P4mm", "property": "relaxed structure and formation energy", "method": {"name": "r²SCAN", "program": "our DFT code", "known_error": "On alloys and other crystals with few anions or none in our tests, it missed measured formation enthalpies by 0.05 eV per atom and volumes by 1.5% on average. Its competing phases and elements may have used any of our builds. Put on one zero, their energies agreed within 0.13 meV per atom in nine of ten, but about one magnetic run in fifty ended in another state."}, "notes": ["A learned potential took the relaxation's first steps, and DFT finished it. No distortion of lower symmetry was looked for, except any that an order of spins or orbitals brings, so the crystal may be unstable against one.", "The values with spin–orbit coupling rest on a further run, with no atom moved. All the others leave it out. In our tests on six compounds, our DFT code and VASP differed by 0.01 eV per atom on average in the coupling's effect on the formation energy.", "The hull is built from a list of measured and predicted phases of these elements, in the same method. Most of those were relaxed by a learned potential and then loosely by DFT, which in a few left the potential's cell as it was.", "In our tests the cohesive energies of 22 transition metals missed by 0.4 eV per atom on average, and a compound carries its elements' errors in proportion.", "The states at the Fermi level are averaged over about 0.1 eV.", "The formation energy is relative to fcc Ir, fcc Pt, hcp Zn and fcc Al.", "Our list of phases has no other structure of this formula, so none was compared."], "values": {"formation_energy_eV_per_atom": -0.773, "energy_above_hull_meV_per_atom": 61, "cohesive_energy_eV_per_atom": 5.24, "band_gap_eV": 0.0, "states_at_fermi_level_per_eV_per_atom": 0.19, "unenhanced_sommerfeld_coefficient_mJ_per_K2_per_mol_of_atoms": 0.44, "density_g_per_cm3": 14.44, "volume_Å3_per_atom": 13.79, "magnetic_order": "none", "formation_energy_with_spin_orbit_eV_per_atom": -0.742, "band_gap_with_spin_orbit_eV": 0.0, "states_at_fermi_level_with_spin_orbit_per_eV_per_atom": 0.2, "dimensions_of_bonding": 3, "is_polar": true, "nearest_neighbours_Å": {"Ir–Al": 2.57, "Ir–Zn": 2.63, "Pt–Al": 2.63}, "neighbours": {"Ir": "4 Al at 2.57 Å, 4 Zn at 2.63 Å, 2 Pt at 2.90 and 3.03 Å and 4 Ir at 3.05 Å", "Pt": "4 Al at 2.63 Å, 4 Zn at 2.64 Å, 2 Ir at 2.90 and 3.03 Å and 4 Pt at 3.05 Å", "Zn": "4 Ir at 2.63 Å, 4 Pt at 2.64 Å, 2 Al at 2.90 and 3.03 Å and 4 Zn at 3.05 Å", "Al": "4 Ir at 2.57 Å, 4 Pt at 2.63 Å, 2 Zn at 2.90 and 3.03 Å and 4 Al at 3.05 Å"}, "lowest_mixture_of_other_formulas": [{"formula": "Ir6ZnAl5", "space_group": "Cmmm", "share_of_atoms": 0.5, "formation_energy_eV_per_atom": -0.949, "structure_is_from": "Alexandria"}, {"formula": "Pt6Zn5Al", "space_group": "Immm", "share_of_atoms": 0.5, "formation_energy_eV_per_atom": -0.721, "structure_is_from": "Alexandria"}], "energy_above_that_mixture_meV_per_atom": 61}, "structure": {"cell": {"a": 3.049, "c": 5.933}, "sites": [["Ir", "1a", 0, 0, 0], ["Pt", "1a", 0, 0, 0.489], ["Zn", "1b", 0.5, 0.5, 0.747], ["Al", "1b", 0.5, 0.5, 0.2366]], "relaxed_in": "r²SCAN", "before_relaxation": {"source": "a calculated one from the Alexandria database", "space_group": "P4mm", "cell": {"a": 3.082, "c": 5.978}, "sites": [["Ir", "1a", 0, 0, 0], ["Pt", "1a", 0, 0, 0.4866], ["Zn", "1b", 0.5, 0.5, 0.7453], ["Al", "1b", 0.5, 0.5, 0.2363]]}}, "notes_on_the_results": {"notes": ["No lower state came from starting with parallel spins.", "Its electrons could fill whole bands, but these overlap the next by at least 1.69 eV."]}, "run_times": {"relaxation_and_ground_state": ["The learned potential PET-MAD, first guess at the structure, which DFT may not use (4 atoms): 40 s on 4 vCPUs (AMD EPYC).", "Our DFT code, r²SCAN single point, 4 runs (4 atoms): from 7 s (512 k-points, light settings) to 13 s (512 k-points, spin-polarised, light settings) on 4 vCPUs (Intel Xeon), summing to 41 s.", "Our DFT code, r²SCAN relaxation (4 atoms, 648 k-points, 6 steps): 16 s on 4 vCPUs (Intel Xeon).", "Our DFT code, r²SCAN relaxation (4 atoms, 3,872 k-points, 5 steps): 7 s on 16 vCPUs (AMD EPYC).", "Our DFT code, r²SCAN single point with band energies (4 atoms, 810 k-points, bands at 337 k-points): 16 s on 4 vCPUs (Intel Xeon).", "Our DFT code, r²SCAN single point with density of states (4 atoms, 2,744 k-points): 32 s on 4 vCPUs (Intel Xeon).", "Our DFT code, r²SCAN+SOC single point with density of states (4 atoms, 2,744 k-points): 13 s on 16 vCPUs (AMD EPYC).", "Together these used 15 vCPU-minutes."]}}